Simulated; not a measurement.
{"formula": "SrIr2", "space_group": "Fd-3m", "property": "Raman spectrum", "method": {"name": "harmonic modes at Γ, from force constants by displacements in r²SCAN", "program": "The DFT code, with our own scripts for the modes and their symmetries", "known_error": "In our tests on 8 metals, half of 23 measured Raman lines were met within 2.1%, but three were 13 to 15% off."}, "notes": ["The lines' areas aren't calculated.", "Scattering by magnons is left out.", "The k-points can move a metal's low modes far: in our tests a denser mesh raised one by half in one metal, and made a large imaginary one real in another.", "The values leave out spin–orbit coupling.", "The remaining notes are on the crystal's structure and ground state.", "A real form can lie above another if it is made at high pressure or temperature. DFT can also misrank two forms, as r²SCAN puts rutile above anatase, and hcp Co above bcc."], "caution": "Some of these results are doubtful; see the notes after them.", "values": {"lines_allowed_by_symmetry": 1, "strongest_line_cm-1": 166, "strongest_line_percent_of_area": null, "strongest_line_efficiency_1e-9_per_cm_per_sr": null, "total_efficiency_1e-9_per_cm_per_sr": null, "lines": [{"frequency_cm-1": 166, "symmetry": "T2g", "kinetic_energy_and_motion": "Sr 100%"}], "optical_modes_by_where_symmetry_allows_them": {"Raman": "T2g", "infrared": "2T1u", "neither Raman nor infrared": "A2u + Eu + T2u"}}, "structure": {"origin_choice": 2, "cell": {"a": 7.7}, "sites": [["Sr", "8a", 0.125, 0.125, 0.125], ["Ir", "16d", 0.5, 0.5, 0.5]], "relaxed_in": "r²SCAN", "starting_structure": "a calculated one from the Materials Project"}, "ground_state": {"method": "r²SCAN", "program": "dft", "energy_above_hull_meV_per_atom": 52, "magnetic_order": "ferromagnetic"}, "notes_on_the_results": {"notes": ["In r²SCAN the crystal has no gap, so any laser would be in resonance.", "The lowest frequency is too near zero to tell whether the crystal would distort, since for such a vibration a real one under 20 cm⁻¹ can't be told from an imaginary one.", "A separate calculation of its harmonic spectrum, by frozen waves, found no imaginary mode at its own wavevectors.", "The remaining notes are on the crystal's structure and ground state.", "The crystal lies 52 meV per atom above another structure of this formula, one from our own calculations in space group P4_132.", "DFT often gives a metal weak moments that the real one lacks, so this one's may not be real.", "Spin–orbit coupling takes the ground state's density of states at the Fermi level from 0.63 to 0.91 per eV per atom. So large a change may come from a sharp peak, and is then unreliable.", "Spin–orbit coupling takes the ground state's largest spin moment from 0.26 to 0.15 μB."]}, "run_times": {"this_property": ["r²SCAN finite-difference Γ-point phonons with their ground state (6 atoms, 9×9×9 k-mesh, spin-polarised): 57 s on 16 vCPUs (AMD EPYC)."]}}